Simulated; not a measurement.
{"material": "amorphous Fe₈₄.₇B₇.₈P₃.₈Si₂.₈Cu₀.₇C₀.₂", "nominal_atomic_percent": {"B": 7.8, "C": 0.2, "Cu": 0.7, "Fe": 84.7, "P": 3.8, "Si": 2.8}, "how_its_cells_were_made": "The learned potential PET-OMat-S 1.0 cooled 4 melts of about 98 atoms (starting temperature 2500 to 2700 K) at 68 to 75 K/ps, with its pressure corrected to DFT's, to 45% of their starting temperature, and then to 300 K in a few ps. VASP, in r²SCAN at one k-point, with collinear spin from a ferromagnetic start, then relaxed each glass's atoms and volume at 0 K. So fast a quench leaves more disorder than a real glass has, and the composition may really crystallise or unmix.", "cell": "Number 3 of 4. One cell's values scatter about the glass's.", "atoms_in_the_cell": {"B": 8, "C": 1, "Cu": 1, "Fe": 83, "P": 3, "Si": 2}, "structure": {"method": "A learned potential's quench, relaxed in r²SCAN by VASP.", "cubic_cell_side_angstrom": 10.393, "positions_angstrom": {"B": [[9.75, 5.52, 1.43], [8.18, 2.3, 5.16], [8.07, 7.54, 6.96], [9.52, 0.99, 7.66], [3.5, 10.31, 3.22], [2.13, 6.36, 4.03], [3.01, 7.34, 8.04], [0.81, 1.63, 0.44]], "C": [[2.3, 9.68, 6.51]], "Cu": [[5.06, 7.48, 2.36]], "Fe": [[7.08, 8.71, 3.04], [1.29, 6.36, 8.23], [7.23, 3.72, 10.31], [10.2, 3.68, 0.22], [0.39, 7.46, 3.94], [0.66, 5.31, 5.41], [1.58, 2.47, 4.68], [2.26, 3.28, 0.49], [5.76, 2.02, 8.35], [7.42, 5.79, 8.09], [5.38, 4.41, 8.46], [0.63, 10.01, 1.29], [9.42, 9.5, 3.14], [9.83, 3.57, 4.34], [0.68, 9.21, 5.45], [8.56, 9.23, 0.58], [1.07, 5.77, 0.25], [3.03, 0.34, 5.19], [3.86, 5.26, 1.68], [4.37, 1.77, 3.81], [8.54, 2.39, 8.87], [5.05, 9.24, 4.32], [2.13, 7.2, 6.0], [1.32, 0.18, 3.54], [4.21, 6.69, 4.68], [9.76, 7.83, 9.35], [7.51, 3.63, 6.99], [8.76, 3.85, 2.06], [9.0, 1.63, 3.26], [0.63, 2.23, 8.79], [8.57, 8.14, 4.97], [5.26, 0.27, 2.11], [1.63, 3.54, 6.81], [1.09, 0.85, 6.84], [3.66, 8.98, 9.25], [5.03, 4.19, 3.64], [1.42, 8.86, 7.95], [6.99, 0.53, 4.3], [2.92, 4.63, 4.73], [10.28, 0.03, 9.38], [2.13, 0.38, 9.83], [3.48, 5.42, 7.13], [5.62, 4.92, 5.96], [7.36, 8.0, 8.87], [6.63, 2.49, 2.41], [10.11, 7.17, 6.68], [2.72, 8.49, 3.89], [7.49, 4.08, 4.18], [9.75, 4.72, 8.08], [6.58, 4.98, 1.98], [5.19, 0.6, 6.14], [3.4, 2.9, 8.74], [10.25, 7.55, 1.57], [4.82, 3.22, 0.62], [0.6, 2.4, 2.34], [4.01, 8.67, 6.63], [8.37, 5.69, 5.8], [2.28, 7.09, 2.04], [3.89, 2.83, 6.26], [3.39, 0.62, 7.79], [8.95, 5.98, 3.36], [5.99, 6.01, 10.33], [7.0, 9.33, 6.39], [5.65, 9.92, 8.35], [5.08, 7.17, 8.45], [9.43, 0.55, 5.39], [9.07, 1.55, 0.74], [5.98, 9.0, 0.3], [7.72, 7.09, 1.38], [0.96, 5.0, 2.74], [6.12, 7.18, 6.27], [3.42, 5.41, 9.67], [9.32, 9.32, 7.25], [2.76, 1.23, 1.74], [9.73, 2.78, 6.57], [3.37, 9.31, 1.39], [6.61, 6.46, 4.01], [7.93, 10.39, 8.92], [6.65, 1.23, 0.13], [1.65, 8.16, 10.27], [8.67, 5.72, 10.11], [7.56, 1.17, 6.83], [6.1, 2.58, 5.31]], "P": [[4.08, 7.34, 0.37], [7.56, 0.29, 2.02], [1.55, 4.28, 8.95]], "Si": [[4.39, 0.79, 10.17], [2.91, 3.36, 2.73]]}}, "density": {"method": "The volume that VASP's r²SCAN gave after the learned potential's quench.", "known_error": "Against 31 measured amorphous metals it was 3% high on average, and its root-mean-square error in a change was 9%.", "g_per_cm3": 7.32}}